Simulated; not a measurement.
{"formula": "Rb3U2Ge2O11", "space_group": "P2_1/c", "property": "orbital make-up of the electronic states", "method": {"name": "r²SCAN+U (U = 1 eV on uranium), with Löwdin's projections of the states", "program": "dft", "known_error": "We haven't tested it with a U on an f shell, and without a U another choice of orbitals often changes a share by 10 to 60% of itself, and typically moves a centre by 0.1 eV, or by 0.3 for an early metal's d and 0.7 for a metal's p."}, "notes": ["The DFT code projects the states on free atoms' orbitals, made orthogonal by Löwdin's method, and our own script averages over energy, so counts and shares are approximate.", "A shell's centre is the mean energy of the middle 80% of its filled states, over all its element's atoms, and its marks are the means around their 10% and 90% points. Its count includes its share of the bonds, so a formally empty shell has one too.", "What a shell has below the lowest energy that is counted, as in the 2s bands of N, O and F, is left out, so its count can be short.", "Energies are from the valence-band top, and states are counted down to −12 eV, or −17 for Rb 4p and Ge 4s. A shell may have gaps between its marks, so its centre is a mean and needn't be a level. Weight in a distant band can pull a mark far out, and the centre too.", "The U lowers the filled states of the shell that it acts on and raises the empty ones, so these figures depend on its size.", "In reality the 5f states of U are much changed by spin–orbit coupling and by correlation, which are left out, so their figures are only a rough guide.", "The shares of the highest filled and the lowest empty state are means over any states that are degenerate with them. Those within 0.3 eV can differ, since a flatter band nearby can outweigh that state.", "The rest of the states lies in shells that aren't named, such as most elements' outer s, or in no orbital, as between the atoms. Most metals' empty p shells aren't projected on, so their neighbours' counts and shares take in part of that weight.", "The d shell of U is wide enough to take in part of the neighbours' states, so its weight in the filled states can be too high.", "These states are calculated without spin–orbit coupling, which would split Rb 4p.", "The remaining notes are on the crystal's structure and ground state.", "The ground state's moments on uranium are the spins alone, without the orbital moments that spin–orbit coupling brings. The real moments on uranium, and their order, may be quite different, or they may vanish.", "In our tests on UO₂, CeO₂ and CeF₃, the gap in r²SCAN+U was about 1 to 3 eV too narrow (against the measured gaps in Chen and Kaltsoyannis, J. Phys. Chem. C 126, 11426, 2022; Lukens et al., Chemical Science, 2023; and Itoh et al., Journal of Luminescence, 2009).", "With spin–orbit coupling a gap in r²SCAN+U is usually too narrow, so it needn't be nearer the real one than the gap without.", "r²SCAN+U can choose the wrong magnetic order, or give one to a crystal that really has none."], "caution": "The crystal's structure or ground state is in some doubt; see the notes after the results.", "structure": {"cell": {"a": 6.991, "b": 12.24, "c": 15.765, "beta": 105.32}, "sites": [["Rb", "4e", 0.006, 0.1501, 0.5886], ["Rb", "4e", 0.0475, 0.6605, 0.1615], ["Rb", "4e", 0.4884, 0.1729, 0.0747], ["U", "2a", 0, 0, 0], ["U", "2d", 0.5, 0, 0.5], ["U", "4e", 0.3464, 0.5571, 0.7439], ["Ge", "4e", 0.2019, 0.0722, 0.8243], ["Ge", "4e", 0.4564, 0.2079, 0.3408], ["O", "4e", 0.0364, 0.607, 0.7393], ["O", "4e", 0.0469, 0.1484, 0.0027], ["O", "4e", 0.1893, 0.5224, 0.4048], ["O", "4e", 0.2415, 0.053, 0.4761], ["O", "4e", 0.268, 0.5224, 0.6135], ["O", "4e", 0.2939, 0.1145, 0.2746], ["O", "4e", 0.3128, 0.1932, 0.8787], ["O", "4e", 0.3362, 0.0238, 0.7527], ["O", "4e", 0.3942, 0.6446, 0.0658], ["O", "4e", 0.4049, 0.73, 0.7227], ["O", "4e", 0.4198, 0.5941, 0.8767]], "relaxed_in": "r²SCAN+U (U = 1 eV on uranium)", "starting_structure": "a calculated one from the Materials Project"}, "values": {"filled_shells": {"Rb 4p": {"electrons_per_atom": 6.0, "centre_eV": -10.08, "lower_mark_eV": -10.4, "upper_mark_eV": -9.9}, "U 6d": {"electrons_per_atom": 1.6, "centre_eV": -4.01, "lower_mark_eV": -5.7, "upper_mark_eV": -2.7}, "U 5f": {"electrons_per_atom": 2.5, "centre_eV": -2.2, "lower_mark_eV": -3.7, "upper_mark_eV": 0.0}, "Ge 4s": {"electrons_per_atom": 0.6, "centre_eV": -7.92, "lower_mark_eV": -11.5, "upper_mark_eV": -6.4}, "Ge 4p": {"electrons_per_atom": 1.0, "centre_eV": -4.87, "lower_mark_eV": -6.4, "upper_mark_eV": -3.2}, "O 2p": {"electrons_per_atom": 4.8, "centre_eV": -3.08, "lower_mark_eV": -5.4, "upper_mark_eV": -1.7}}, "shares_within_0.3_eV_of_the_valence_band_top_percent": {"U 5f": 99}, "shares_within_0.3_eV_of_the_conduction_band_bottom_percent": {"U 5f": 97, "O 2p": 2, "the rest": 1}, "shares_of_the_highest_filled_state_percent": {"U 5f": 99}, "shares_of_the_lowest_empty_state_percent": {"U 5f": 99}, "other_spins_edge_below_the_valence_band_top_eV": 1.17, "other_spins_edge_above_the_conduction_band_bottom_eV": 0.01, "top_and_bottom_have_opposite_spins": true}, "ground_state": {"method": "r²SCAN+U", "program": "dft", "energy_above_hull_meV_per_atom": 0, "magnetic_order": "ferromagnetic", "kind_of_order_is_decided_in_this_method": false}, "notes_on_the_results": {"notes": ["The highest energy at which Rb 4p holds most of the states is −9.83 eV, and the next band begins 1.05 eV above that.", "The remaining notes are on the crystal's structure and ground state.", "The magnetic order is undecided, since the lowest states are too close to rank with confidence.", "The electrons with a U may settle in several states, and this is the lowest that a search found in this cell.", "The ground state's band edges weren't searched for again with spin–orbit coupling, so its gap with that may be too wide."]}, "run_times": {"this_property": ["r²SCAN+U single point with density of states (72 atoms, 36 k-points, 160-point k-mesh for the density of states, spin-polarised): 36 min on 16 vCPUs (Intel Xeon)."]}}